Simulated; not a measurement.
{"formula": "Cu2MoS4", "space_group": "I-42m", "property": "spin–orbit splittings at the band edges", "method": {"name": "r²SCAN with spin–orbit coupling", "program": "dft", "known_error": "In our tests on 11 semiconductors with no atom heavier than tellurium, r²SCAN's split-off energies were typically 5% under the measured ones (in Carrier and Wei, arXiv:cond-mat/0403409), while its gaps are usually too narrow, and its spin splittings have had only one test against measurement (Sakano et al., arXiv:1205.3005)."}, "notes": ["The bands, and so the gap, were made self-consistent with spin–orbit coupling, with no atom moved.", "Coordinates of k are in the reciprocal axes of the conventional cell.", "The remaining notes are on the crystal's structure and ground state.", "r²SCAN+rVV10 puts Cu's and Ag's filled d levels too high, so such a compound's gap is typically 0.6 to 1.1 eV too narrow, and can close."], "values": {"r²SCAN_gap_without_the_coupling_eV": 1.23, "r²SCAN_gap_with_the_coupling_eV": 1.22, "valence_top_at": "zone-boundary point k = (0.5, 0.5, 0)", "conduction_bottom_at": "zone-boundary point k = (0, 0, 1)", "valence_spin_splitting_meV": 0, "valence_spin_splitting_coefficient_α_eV_Å": 0.05, "conduction_spin_splitting_meV": 0, "conduction_spin_splitting_coefficient_α_eV_Å": 0.11}, "structure": {"cell": {"a": 5.367, "c": 10.085}, "sites": [["Cu", "4c", 0, 0.5, 0], ["Mo", "2a", 0, 0, 0], ["S", "8i", 0.24, 0.24, 0.1277]], "relaxed_in": "r²SCAN+rVV10", "starting_structure": "a calculated one, made by putting other elements into a structure from the Materials Project or the Crystallography Open Database and relaxing it with the learned potential PET-OMat"}, "ground_state": {"method": "r²SCAN+rVV10", "program": "dft", "energy_above_hull_meV_per_atom": 69, "magnetic_order": "none"}, "notes_on_the_results": {"notes": ["Without the coupling, neither edge is a threefold level that lies clear of the other bands, so no split-off energy is given.", "Spins at the valence edge: the band's two branches lie within 1 meV of each other. Near the zone-boundary point k = (0.5, 0.5, 0) they part by 2αk, with a linear coefficient α of 0.05 eV Å along [1 1 0] and next to nothing across it. The spins keep mostly to one axis, along [1 −1 0]. Their component along it makes up 100% of their squared length, with each direction of k weighted by its splitting squared. The points that are equivalent to it, or nearly, have other axes, and over them all the share is 50%. Rashba's pattern makes up 45% of the spins' squared length, with the same weights.", "Spins at the conduction edge: the band's two branches lie within 1 meV of each other. Near the zone-boundary point k = (0, 0, 1) they part by 2αk, with a linear coefficient α of 0.11 eV Å across [0 0 1] and next to nothing along it. The spins turn the opposite way to k as k goes round the point, in Dresselhaus's pattern. Their component along any one axis makes up at most 50% of their squared length, with each direction of k weighted by its splitting squared. Rashba's pattern makes up 0% of the spins' squared length, with the same weights."]}, "run_times": {"this_property": ["r²SCAN single point, 2 runs (7 atoms): 6 s (75 k-points) and 11 s (245 k-points) on 4 vCPUs.", "r²SCAN single point with band energies, 3 runs (7 atoms, 75 k-points): from 4 s (bands at 28 k-points) to 8 s (bands at 12 k-points) on 4 vCPUs, summing to 19 s.", "r²SCAN+SOC single point with band energies (7 atoms, 75 k-points, with a search for the band edges over many further k-points): 14 s on 16 vCPUs (AMD EPYC).", "Together these used 6.1 vCPU-minutes."]}}